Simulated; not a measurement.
{"formula": "Ag2HgSnTe2S2", "space_group": "C2", "property": "point defect", "of": {"defect": "Sn vacancy"}, "method": {"name": "HSE06 supercell at one k-point, with the atoms held where r²SCAN+rVV10 left them after a search in PBEsol, and corrected for its size", "program": "VASP 6.6.1, with our DFT code for the band gap and the permittivities, and pydefect 0.10.1 for the correction"}, "notes": ["A shallow level's depth isn't the hybrid's own, since the model takes its mass and permittivity from the study in r²SCAN.", "The remaining notes are on the crystal's structure and ground state.", "The ground state's two gaps alone don't show whether spin–orbit coupling has inverted the bands.", "r²SCAN+rVV10 puts Cu's and Ag's filled d levels too high, so such a compound's gap is typically 0.6 to 1.1 eV too narrow, and can close."], "caution": "Some of these results are doubtful; see the notes after them.", "structure": {"cell": {"a": 13.695, "b": 6.025, "c": 6.037, "beta": 115.1}, "sites": [["Ag", "4c", 0.247, 0, 0.3164], ["Hg", "2a", 0, 0.5451, 0], ["Sn", "2b", 0, 0.0584, 0.5], ["Te", "4c", 0.1405, 0.7852, 0.8666], ["S", "4c", 0.1143, 0.2687, 0.3588]], "relaxed_in": "r²SCAN+rVV10", "starting_structure": "a calculated one from the Open Quantum Materials Database"}, "values": {"host_band_gap_eV": 0.65, "stable_charges": [2, 1, 0], "transition_levels": [{"charges": "+2/+1", "above_valence_band_eV": 0.63, "below_conduction_band_eV": 0.02, "kind": "shallow donor"}, {"charges": "+1/0", "above_valence_band_eV": 0.65, "below_conduction_band_eV": 0.0, "kind": "shallow donor"}]}, "ground_state": {"method": "r²SCAN+rVV10", "program": "our DFT code", "energy_above_hull_meV_per_atom": 59, "magnetic_order": "none"}, "notes_on_the_results": {"notes": ["Charges from +2 to −4 were calculated, in a supercell of 48 atoms whose images lie 11.4 Å apart. There, at one mean-value k-point, away from Γ, VASP relaxed 39 defect structures with PBEsol, and then, with r²SCAN+rVV10, the best at each charge that the defect held. A relaxation stops, often at its first step in the second functional, once it is predicted to gain under 4 meV more in the first or 8 meV in the second, and that gain is counted. One that runs out of steps may have up to 50 meV left. The size correction (after Kumagai and Oba) uses a static permittivity of 13.5 to 17.2 by axis, from our DFT code's perturbation theory with r²SCAN. That functional gives this crystal a direct gap of only 0.26 eV, so the permittivity is a rough one, from a coarse k-mesh that avoids the points of high symmetry.", "VASP then ran HSE06 on five of the defect's structures and on the perfect cell, with the atoms held. Those are the states that were stable in r²SCAN or might become so, and the hybrid hasn't tested any other charge. The valence-band top is the perfect cell's highest level, moved by r²SCAN's step from its k-point to the true top, and the gap of 0.7 eV is HSE06's by our DFT code. These values leave out spin–orbit coupling, which narrows the ground state's gap by 0.07 eV.", "As the Fermi level rises through the gap, the defect's charge goes from +2 to +1, then 0. (+2/+1) is shallow: no deeper state of its electron was found, and a hydrogen-like model with a calculated band mass of 0.1 free-electron masses binds it by roughly 0.024 eV. (+1/0) is shallow: no deeper state of its electron was found, and a hydrogen-like model with a calculated band mass of 0.1 free-electron masses binds it by under 0.01 eV. No negative state was found to be stable in the gap (though the crossing (+2/−2) lies only 0.06 eV inside the conduction band).", "Counting from the valence-band top, the study from r²SCAN+rVV10's energies, in the same gap, has (+2/−2) at 0.55 eV.", "At a charge of +2, one Te atom nearby moves 2.5 Å, into the empty site, and then has 2 S at 2.40 Å and 1 Te at 2.83 Å.", "At a charge of +2 at least one starting structure didn't settle, or rearranged the whole cell, and is left out. At a charge of −2 or above, the vacancy's holes can bond the anions around it in many ways. So further starting structures brought those anions together, or moved one towards the empty site. The most promising new structures, if any, were also relaxed in r²SCAN+rVV10, and count where it finds them clearly lower. A still lower one isn't ruled out.", "At a charge of +2 it has in effect become Te on Sn's site beside a vacancy of Te. No barrier to that change was calculated, so a plain vacancy may persist, with other levels. With so narrow a gap in r²SCAN the bands are far from parabolic, so the band mass is rough, and so is a shallow level's depth. Only the nearest neighbours are listed, so longer bonds may be left out."], "on_the_method": {"known_error": "This sort of defect wasn't checked systematically, but donors' levels deeper than 0.1 eV were 0.3 eV from measured ones on average, and anion vacancies' 0.5 eV."}}, "run_times": {"this_property": ["Our DFT code, r²SCAN single point, 2 runs (8 atoms): 6 s (48 k-points) and 18 s (200 k-points) on 4 vCPUs (AMD EPYC).", "Our DFT code, r²SCAN single point with band energies (8 atoms, 96 k-points, bands at 194 k-points): 19 s on 16 vCPUs (AMD EPYC).", "Our DFT code, r²SCAN single point with band energies, 3 runs (8 atoms, 96 k-points): from 13 s (bands at 6 k-points) to 19 s (bands at 16 k-points) on 4 vCPUs (AMD EPYC), summing to 48 s.", "Our DFT code, HSE06 single point with band energies, 2 runs (8 atoms, 75 k-points): 2.7 min (bands at 5 k-points) and 2.9 min (bands at 2 k-points) on 16 vCPUs.", "Our DFT code, HSE06 single point (8 atoms, 75 k-points): 60 s on 16 vCPUs (AMD EPYC).", "Our DFT code, r²SCAN single point with band energies (8 atoms, 75 k-points, bands at 4 k-points): 10 s on 4 vCPUs (AMD EPYC 9R45).", "Our DFT code, r²SCAN DFPT permittivity and Born charges with their ground state (8 atoms, 48 k-points): 8.1 min on 4 vCPUs (Intel Xeon 6975P-C).", "Our DFT code, r²SCAN DFPT Γ-point phonons with their ground state (8 atoms, 48 k-points): 46 min on 4 vCPUs (AMD EPYC).", "pydefect, finite-size charge corrections, 42 runs: 2 to 4 s each on 4 vCPUs, summing to 98 s.", "Its runs, timed or not, include those on the perfect crystal, and the semilocal search for the defect's structures."]}}